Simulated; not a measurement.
{"formula": "GdCoC", "space_group": "P4_2/mmc", "property": "optical response and colour of a metal", "method": {"name": "r²SCAN", "program": "dft", "known_error": "In our tests on 21 metals, its reflectance near 633 nm missed the measured one by 4 percentage points in the median, but by 19 to 28 in copper, TiN and AuAl₂, and in an earlier test by 38 in VN."}, "notes": ["The spectrum is that of independent particles, without local fields or spin–orbit coupling. The free electrons' damping isn't calculated, but taken as 0.1 eV. The transitions between bands are smeared by 0.1 eV, and their lifetimes, which would smooth peaks and dips, are left out.", "A reflectance is a flat surface's at normal incidence, and the colour is that of its mirror reflection in daylight. They and ε are means over polarisations. The film is free-standing and has that mean ε, and the sunlight is AM1.5G. The sphere is far smaller than the wavelength, and a value for a range is a mean over photon energy.", "These are the figures of the magnetic order that is given, and can change much with that order. The plasma energy and colour can be far off if the moments are false. r²SCAN misplaces the f levels of Gd, so the transitions from or to them are unreliable.", "The lowest plasmon is taken as the first energy at which ε₁ rises through zero with an ε₂ under 2, or under 5 if that zero is sharp. The strongest peak of energy loss can lie far higher. Over 8 eV ε₁ often grazes zero, so the plasmon can be many eV wide, and another zero could have counted. Its energy hasn't been tested against measurement.", "The remaining notes are on the crystal's structure and ground state.", "r²SCAN can give a metal moments that are too large, or that the real one lacks, and can choose the wrong order."], "structure": {"cell": {"a": 3.643, "c": 7.082}, "sites": [["Gd", "2e", 0, 0, 0.25], ["Co", "2b", 0.5, 0.5, 0], ["C", "2c", 0, 0.5, 0]], "relaxed_in": "r²SCAN", "starting_structure": "a calculated one from the Materials Project"}, "values": {"unscreened_plasma_energy_of_free_electrons_eV": 1.92, "least_unscreened_plasma_energy_over_polarisations_eV": 1.86, "polarisation_of_plasmon_and_onset": "none, as they are those of the mean ε", "lowest_plasmon_eV": 15.51, "interband_onset_eV": null, "reflectance_percent": {"450 nm": 44, "550 nm": 47, "633 nm": 49, "650 nm": 49}, "permittivity_at_633_nm": {"ε1": 3.6, "ε2": 18}, "interband_ε2": {"0.5 eV": 29, "0.75 eV": 19, "1 eV": 17, "1.25 eV": 19, "1.5 eV": 18, "2 eV": 17, "3 eV": 11, "5 eV": 5.4}, "colour_CIELAB": {"L*": 74, "a*": 0, "b*": 2, "C*": 2}, "sunlight_absorbed_by_an_opaque_piece_percent": 52, "daylight_through_a_10_nm_film_percent": 28, "width_of_hyperbolic_range_eV": 0.0, "absorption_of_a_small_sphere_in_water_um2_per_um3": {"400 to 700 nm": 17, "700 to 1350 nm": 4.9}, "mean_interband_ε2_from_800_to_2500_nm": 19}, "ground_state": {"method": "r²SCAN", "program": "dft", "energy_above_hull_meV_per_atom": 0, "magnetic_order": "antiferromagnetic"}, "notes_on_the_results": {"notes": ["The free electrons' plasma energy is 1.92 eV (1.9 across c and 2.0 along c). The mean ε₁ first rises through zero at 0.55 eV, but with an ε₂ of 28 that is too damped to count as a plasmon. The lowest zero that is sharp, or has little loss, is the plasmon at 15.51 eV.", "The mean ε₂ of the transitions between bands is already over 1 at 0.3 eV, the lowest energy that is looked at, so no onset is given. A clear window, in which it stays under 1 just above the plasmon, is looked for only where the plasmon lies under 5 eV.", "At 633 nm, depending on the polarisation, it reflects 52% across c and 42% along c, a contrast of 9 points by the unrounded values.", "The absorption of a small sphere of it in water has no strong, clear peak between 0.5 and 5 eV, but rises to 57 μm² per μm³ by 5 eV. The sphere's plasmon needs ε₁ near −3.5 and a small ε₂.", "From 2.80 eV to 3.84 eV, ε₁ is negative for one polarisation and positive for another, and that is the widest of several such stretches. But to count as hyperbolic it has to be larger in size than ε₂ in both, and no such range is 0.05 eV wide. Within that stretch it comes nearest at 3.23 eV, where ε is −1.4 + 9.2i across c and 1.4 + 8.6i along c."]}, "run_times": {"this_property": ["r²SCAN single point with independent-particle optics (12 atoms, 490 k-points, 125 empty bands, spin-polarised): 57 min on 16 vCPUs (AMD EPYC)."]}}